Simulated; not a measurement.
{"property": "how strain changes a hop's barrier", "host": "zinc-blende GaP", "formula": "GaP", "defect": "an interstitial As", "symbol": "As_i", "method": "Plane-wave PAW DFT, in a supercell of 256 sites with one k-point away from Γ, Gaussian smearing of 0.01 eV and no symmetry, at 0 K and without vibrations, dispersion or spin–orbit coupling. The starts are the lowest form and the highest saddle of the lowest path for long-range travel that a search with elastic bands had found in r²SCAN, without strain and with an older build. r²SCAN relaxed the atoms to 0.005 eV/Å without strain, and to 0.01 at each strain of the series. The saddle, to twice those forces, came from a minimum-mode search that tested its curvature and order once but not its ends, and was mostly followed by relaxations across that mode and our own Newton steps along it. HSE06 and PBEsol each moved the atoms again, without strain. Each method has its own lattice and elastic constants, and its cutoff's middle is 450 eV in r²SCAN, 390 eV in HSE06 and 390 eV in PBEsol. Each relaxed cell was searched for lower electronic states. A strained one starts from the unstrained structure and magnetic order, so another form may come lower under strain. Dipoles come from the stress less the perfect supercell's, averaged over the defect's own symmetry. Charged formation energies have Kumagai and Oba's correction, with r²SCAN's static permittivity and its slope in the strain. Their dipoles take the band edge's own slope, in place of the program's estimated offset. A barrier is a plain difference of energies.", "known_error": "This kind missed its check against measurements. The main methods missed five measured migration volumes, all small, by 93% of their mean size on average. Only one was in a host with a gap, germanium, where r²SCAN has the right sign but over twice the size. No saddle's anisotropy was checked. A migration volume can depend on the supercell's size, mostly in oxides and Ge. In r²SCAN a larger supercell changed 13 of 77 migration volumes by over 10% and 0.5 Å³, with a median of 19% among those. Ten of them were among the 32 in oxides, and two among the five in Ge.", "definitions": "Strain and stress are positive in tension. The conventional cell's a lies along x and its b in the plane of x and y, and tensors are listed as xx, yy, zz, yz, xz and xy. The elastic dipole is minus the formation energy's slope in the strain, with the atoms' chemical potentials fixed. The relaxation volume is that energy's slope in the pressure, where 1 Å³ is 6.24 meV/GPa. It's the crystal's change of volume at a fixed number of sites. An atom's listed neighbours are only its nearest, and may leave out bonds that are over about a tenth longer. A charged defect's values depend on where its electrons go, and have the Fermi level tied to the valence band's top unless they name the conduction band. Where a strain splits either edge, dipoles and slopes take its mean. The barrier is the saddle's energy over the lowest form's, which needn't lie beside it, and leaves out the defect's formation. The migration dipole is the saddle's less the mean over the lowest form's orientations, and a positive migration volume means that pressure raises the barrier. Under biaxial strain the crystal is a film on the named plane with a free face, and under uniaxial stress a bar along the named direction with free sides, both by linear elasticity. Slopes are for the printed orientation under each equivalent plane or direction. The series takes at each sign the one that lowers the energy most, as if the defect could turn, and does so for the form and the saddle separately, so it gives the easiest copy of this hop, which needn't be enough for long-range travel. The barrier's slopes hold only while a strain splits the lowest form's orientations by less than kT.", "notes": ["In its lowest form the added As has taken a site of P, and the lattice nearby has made room for the P that it ousted.", "Another form lay within 0.15 eV of the lowest, and could fall below it under strain.", "This charge needn't be the stable one at a given Fermi level."], "host_crystal": {"space_group": "F-43m", "a_b_c_Å": {"r²SCAN": [5.452, 5.452, 5.452], "HSE06": [5.465, 5.465, 5.465], "PBEsol": [5.438, 5.438, 5.438]}, "volume_per_atom_Å3": {"r²SCAN": 20.26, "HSE06": 20.4, "PBEsol": 20.1}, "bulk_modulus_GPa": {"r²SCAN": 88, "HSE06": 88, "PBEsol": 85}, "elastic_constants_in_r²SCAN_GPa": {"C11": 142, "C12": 61, "C44": 73}, "band_gap_eV": {"r²SCAN": 1.85, "HSE06": 2.27, "PBEsol": 1.46}, "gap_under_pressure_meV_per_GPa": {"r²SCAN": -19.1, "HSE06": -20.1, "PBEsol": -21.1}}, "lowest_form": {"charge": -1, "net_spin_μB": 0, "structure_in_r²SCAN": {"point_group_within_0.04_Å": "1", "in_words": "One As has 4 Ga at 2.43 to 2.47 Å, and lies on a site of P, which in the perfect crystal has 4 neighbours at a mean 2.36 Å. One P lies between the sites, with 1 P at 2.11 Å and 2 Ga at 2.25 to 2.29 Å. One P lies between the sites, with 1 P at 2.11 Å and 2 Ga at 2.25 to 2.28 Å. A site of P, which in the perfect crystal has 4 neighbours at a mean 2.36 Å, is empty, with 4 Ga at 2.62 to 2.64 Å from its middle. The host's other largest moves are Ga by 0.40 Å and Ga by 0.35 Å.", "nearest_atoms_Å": ["P -0.45 -0.16 -0.95", "P -0.45 -1.17 0.91", "As 1.78 1.99 0.05", "Ga -2.38 -2.10 1.58", "Ga -2.38 0.78 -1.60", "Ga 0.52 0.71 1.75", "Ga 0.56 -2.06 -1.71", "Ga 3.22 3.43 1.37", "Ga 3.21 0.64 -1.41", "Ga 0.42 3.40 -1.41"]}, "Bader_charges_and_volumes_in_r²SCAN": "As -0.73 e and 26.7 Å³; P -0.66 e and 22.4 Å³; P -0.66 e and 22.3 Å³; the perfect host's Ga +0.92 e and 14.7 Å³; the perfect host's P -0.92 e and 25.8 Å³", "elastic_dipole_eV": {"r²SCAN": [13.7, 10.7, 21.0, -0.5, 0.0, 0.0], "HSE06": [13.5, 10.4, 20.5, -0.3, 0.0, 0.0], "PBEsol": [12.5, 9.2, 18.0, -0.1, 0.0, 0.0]}, "relaxation_volume_Å3": {"r²SCAN": 27.7, "HSE06": 27.0, "PBEsol": 25.0}, "relaxation_volume_with_the_Fermi_level_at_the_conduction_band_Å3": {"r²SCAN": 30.7, "HSE06": 30.2, "PBEsol": 28.4}}, "saddle": {"charge": -1, "net_spin_μB": 0, "structure_in_r²SCAN": {"point_group_within_0.04_Å": "mm2", "in_words": "One As lies between the sites, with 1 Ga at 2.23 Å and 2 P at 2.46 Å. The host's other largest moves are P by 0.59 Å, P by 0.59 Å and Ga by 0.59 Å.", "nearest_atoms_Å": ["As 0.00 0.00 0.00", "Ga -2.23 0.00 0.00", "P -0.02 -1.74 1.74", "P -0.02 1.74 -1.74"]}, "Bader_charges_and_volumes_in_r²SCAN": "As -0.38 e and 22.5 Å³", "elastic_dipole_eV": {"r²SCAN": [19.6, 12.3, 12.3, -7.2, 0.0, 0.0], "HSE06": [19.4, 12.1, 12.1, -6.8, 0.0, 0.0], "PBEsol": [17.8, 10.7, 10.7, -5.9, 0.0, 0.0]}, "relaxation_volume_Å3": {"r²SCAN": 26.9, "HSE06": 26.5, "PBEsol": 24.7}, "relaxation_volume_with_the_Fermi_level_at_the_conduction_band_Å3": {"r²SCAN": 30.0, "HSE06": 29.7, "PBEsol": 28.1}}, "hop": {"largest_moves_between_its_ends": "As by (0.0, -0.9, 1.6) Å, P by (0.5, -0.9, 0.5) Å and P by (-0.5, -0.9, 0.5) Å", "barrier_eV": {"r²SCAN": 1.06, "HSE06": 1.08, "PBEsol": 0.92}, "migration_dipole_eV": {"r²SCAN": [4.5, -2.8, -2.8, -7.2, 0.0, 0.0], "HSE06": [4.6, -2.7, -2.7, -6.8, 0.0, 0.0], "PBEsol": [4.6, -2.5, -2.5, -5.9, 0.0, 0.0]}, "migration_volume_Å3": {"r²SCAN": -0.7, "HSE06": -0.5, "PBEsol": -0.3}, "slopes_of_the_barrier": {"meV_per_%_of_biaxial_strain": {"(0 0 1), (0 1 0)": {"r²SCAN": -41, "HSE06": -42, "PBEsol": -43}, "(1 0 0)": {"r²SCAN": 95, "HSE06": 93, "PBEsol": 91}}, "meV_per_%_of_strain_under_uniaxial_stress": {"[1 1 0], [1 -1 0], [1 0 -1], [1 0 1]": {"r²SCAN": -20, "HSE06": -21, "PBEsol": -21}, "[0 1 1]": {"r²SCAN": 120, "HSE06": 115, "PBEsol": 105}, "[0 1 -1]": {"r²SCAN": -26, "HSE06": -24, "PBEsol": -16}}}, "classical_rates_with_an_assumed_prefactor_of_1e13_per_s": {"at_400_°C": {"log10_of_hops_per_s": {"r²SCAN": 5.1, "HSE06": 4.9, "PBEsol": 6.1}, "factor_at_1_GPa_of_pressure": {"r²SCAN": 1.1, "HSE06": 1.1, "PBEsol": 1.0}, "range_of_the_methods_in_decades": 1.2}}}, "agreement_of_the_methods": "Each of the defect's volumes and slopes has 3 methods. Of the 10 that aren't close to zero, they agree on every sign, and their range is a median 8% of the largest size.", "series_in_r²SCAN": {"hydrostatic_pressure": {"volume_change_%": [-1.5, 0.0, 1.5], "pressure_GPa": [1.36, 0.0, -1.27], "lowest_form": {"mean_distance_from_As_to_its_4_nearest_Ga_Å": [2.436, 2.448, 2.46]}, "saddle": {"mean_distance_from_As_to_its_1_nearest_Ga_Å": [2.225, 2.23, 2.235]}, "barrier_eV": [1.052, 1.057, 1.063]}, "biaxial_strain_on_(0 0 1)_unless_another_is_named": {"strain_%": [-2.0, -1.0, 0.0, 1.0, 2.0], "stress_GPa": [-3.24, -1.57, 0.0, 1.46, 2.83], "volume_change_per_unit_strain": 1.15, "lowest_form": {"plane": ["(0 0 1)", "(0 0 1)", null, "(0 1 0)", "(0 1 0)"], "mean_distance_from_As_to_its_4_nearest_Ga_Å": [2.43, 2.439, 2.448, 2.458, 2.469]}, "saddle": {"plane": ["(1 0 0)", "(1 0 0)", null, "(0 0 1)", "(0 0 1)"], "mean_distance_from_As_to_its_1_nearest_Ga_Å": [2.233, 2.232, 2.23, 2.237, 2.245]}, "barrier_eV": [1.11, 1.077, 1.057, 1.09, 1.11]}, "uniaxial_stress_along_[1 1 0]_unless_another_is_named": {"strain_%": [-1.0, 0.0, 1.0], "stress_GPa": [-1.52, 0.0, 1.45], "volume_change_per_unit_strain": 0.56, "lowest_form": {"direction": ["[1 1 0]", null, "[1 0 -1]"], "mean_distance_from_As_to_its_4_nearest_Ga_Å": [2.443, 2.448, 2.454]}, "saddle": {"direction": ["[0 1 1]", null, "[0 1 -1]"], "mean_distance_from_As_to_its_1_nearest_Ga_Å": [2.229, 2.23, 2.228]}, "barrier_eV": [0.993, 1.057, 1.072]}}, "run_times": ["r²SCAN relaxation and search for lower states of the perfect supercell, in the DFT code (256 atoms): 176 s on 32 vCPUs (AMD EPYC).", "r²SCAN relaxation and search for lower states, in the DFT code (257 atoms): 344 s on 32 vCPUs (Intel Xeon).", "r²SCAN relaxations and searches for lower states under strain of the perfect supercell, in the DFT code, 8 runs (256 atoms): 302 to 649 s each on 32 vCPUs (AMD EPYC).", "r²SCAN relaxations and searches for lower states under strain, in the DFT code (257 atoms): 4,070 s on 32 vCPUs (Intel Xeon).", "r²SCAN saddle search and search for lower states, in the DFT code (257 atoms): 2,338 s on 32 vCPUs (Intel Xeon).", "r²SCAN saddle searches and searches for lower states under strain, in the DFT code (257 atoms): 1,222 s on 32 vCPUs (AMD EPYC).", "HSE06 relaxation and search for lower states of the perfect supercell, in the DFT code (256 atoms): 56 s on one H200.", "HSE06 relaxation and search for lower states, in the DFT code (257 atoms): 62 s on one H200.", "HSE06 saddle search and search for lower states, in the DFT code (257 atoms): 64 s on one H200.", "PBEsol relaxation and search for lower states of the perfect supercell, in the DFT code (256 atoms): 196 s on 16 vCPUs (AMD EPYC).", "PBEsol relaxation and search for lower states, in the DFT code (257 atoms): 382 s on 16 vCPUs (Intel Xeon).", "PBEsol saddle search and search for lower states, in the DFT code (257 atoms): 325 s on 16 vCPUs (Intel Xeon)."]}